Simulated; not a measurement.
{"formula": "SrRh4P2", "space_group": "P4_2/mnm", "property": "Bader charges", "method": {"name": "r²SCAN, with Bader's analysis of the density", "program": "our DFT code", "known_error": "In our tests on over 100 crystals, our DFT code's and VASP's mean charges of an element differed by 0.01 e in the median, and by about 0.3 e at most, in perchlorates, where our DFT code's match a calculation with all the electrons."}, "notes": ["A Bader charge is not an oxidation state: in a salt it's usually smaller, and in an alloy it also counts how the atoms share the space.", "Our own script averages the atoms' charges, and gives any maximum of the density on a bond between two like atoms of a non-metal or metalloid to those atoms.", "Electrons between the atoms, as in an electride, count as an atom's unless the density has a maximum there."], "structure": {"cell": {"a": 7.707, "c": 3.667}, "sites": [["Sr", "2a", 0, 0, 0], ["Rh", "8i", 0.1688, 0.5766, 0], ["P", "4f", 0.2687, 0.2687, 0]], "relaxed_in": "r²SCAN", "starting_structure": "a calculated one from the Alexandria database"}, "values": {"mean_charges_e": {"Sr": 1.35, "Rh": -0.17, "P": -0.33}, "mean_basin_volumes_Å3": {"Sr": 15.6, "Rh": 15.9, "P": 14.9}}, "ground_state": {"method": "r²SCAN", "program": "our DFT code", "energy_above_hull_meV_per_atom": 70, "magnetic_order": "none"}, "run_times": {"this_property": ["Our DFT code, r²SCAN single point with Bader charges (14 atoms, 400 k-points): 57 s on 4 vCPUs (Intel Xeon)."]}}